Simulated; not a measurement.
{"formula": "Fe5Co4", "space_group": "I4/mmm", "property": "optical response and colour of a metal", "method": {"name": "r²SCAN", "program": "dft", "known_error": "In our tests on 21 metals, its reflectance near 633 nm missed the measured one by 4 percentage points in the median, but by 19 to 28 in copper, TiN and AuAl₂, and in an earlier test by 38 in VN."}, "notes": ["The spectrum is that of independent particles, without local fields or spin–orbit coupling. The free electrons' damping isn't calculated, but taken as 0.1 eV. The transitions between bands are smeared by 0.1 eV, and their lifetimes, which would smooth peaks and dips, are left out.", "A reflectance is a flat surface's at normal incidence, and the colour is that of its mirror reflection in daylight. They and ε are means over polarisations. The film is free-standing and has that mean ε, and the sunlight is AM1.5G. The sphere is far smaller than the wavelength, and a value for a range is a mean over photon energy. The dip is the lowest clear local minimum from 390 to 750 nm, and its place is only rough.", "These are the figures of the magnetic order that is given, and can change much with that order. The plasma energy and colour can be far off if the moments are false.", "The lowest plasmon is taken as the first energy at which ε₁ rises through zero with an ε₂ under 2, or under 5 if that zero is sharp. The strongest peak of energy loss can lie far higher.", "The remaining notes are on the crystal's structure and ground state.", "r²SCAN puts the magnetic metals Cr, Fe and Co too low in energy beside many of their compounds, so one that has been made can seem unstable, most of all where that element is among its competing phases.", "r²SCAN can give a metal moments that are too large, or that the real one lacks, and can choose the wrong order."], "values": {"unscreened_plasma_energy_of_free_electrons_eV": 6.83, "least_unscreened_plasma_energy_over_polarisations_eV": 6.73, "polarisation_of_plasmon_and_onset": "none, as they are those of the mean ε", "lowest_plasmon_eV": 6.97, "interband_onset_eV": null, "reflectance_percent": {"450 nm": 50, "550 nm": 51, "633 nm": 54, "650 nm": 54}, "permittivity_at_633_nm": {"ε1": -1.7, "ε2": 18}, "dip_in_reflectance": {"wavelength_nm": 460, "reflectance_percent": 49}, "interband_ε2": {"0.5 eV": 27, "0.75 eV": 23, "1 eV": 20, "1.25 eV": 16, "1.5 eV": 16, "2 eV": 17, "3 eV": 18, "5 eV": 5.0}, "plasmonic_quality_−ε1/ε2_at_633_nm": 0.1, "colour_CIELAB": {"L*": 77, "a*": 1, "b*": 2, "C*": 2}, "sunlight_absorbed_by_an_opaque_piece_percent": 36, "daylight_through_a_10_nm_film_percent": 26, "width_of_hyperbolic_range_eV": 0.0, "absorption_of_a_small_sphere_in_water_um2_per_um3": {"400 to 700 nm": 15, "700 to 1350 nm": 6.1}, "mean_interband_ε2_from_800_to_2500_nm": 20}, "structure": {"cell": {"a": 8.523, "c": 2.825}, "sites": [["Fe", "2a", 0, 0, 0], ["Fe", "8i", 0.3302, 0, 0], ["Co", "8h", 0.3333, 0.3333, 0]], "relaxed_in": "r²SCAN", "starting_structure": "a calculated one from the Alexandria database"}, "ground_state": {"method": "r²SCAN", "program": "dft", "energy_above_hull_meV_per_atom": 53, "magnetic_order": "ferromagnetic"}, "notes_on_the_results": {"notes": ["The free electrons' plasma energy is 6.83 eV (6.7 across c and 7.0 along c). The mean ε₁ first rises through zero at 2.41 eV, but with an ε₂ of 17 that is too damped to count as a plasmon. The lowest zero that is sharp, or has little loss, is the plasmon at 6.97 eV. By axis, the lowest plasmons are: 6.95 eV (a zero at 2.24 eV is too damped) across c and 7.02 eV (a zero at 2.54 eV is too damped) along c.", "Up to 8 eV, the mean ε₂ of the transitions between bands has a local peak of 6.5 at 7.5 eV. It is already over 1 at 0.3 eV, the lowest energy that is looked at, so no onset is given. A clear window, in which it stays under 1 just above the plasmon, is looked for only where the plasmon lies under 5 eV.", "The absorption of a small sphere of it in water has no strong, clear peak between 0.5 and 5 eV, but rises to 93 μm² per μm³ by 5 eV. The sphere's plasmon needs ε₁ near −3.5 and a small ε₂.", "From 2.73 eV to 3.16 eV, ε₁ is negative for one polarisation and positive for another, and that is the widest of several such stretches. But to count as hyperbolic it has to be larger in size than ε₂ in both, and no such range is 0.05 eV wide. Within that stretch it comes nearest at 2.88 eV, where ε is 2.4 + 18i across c and −0.76 + 17i along c."]}, "run_times": {"this_property": ["r²SCAN single point with independent-particle optics (9 atoms, 768 k-points, 79 empty bands, spin-polarised): 46 min on 16 vCPUs (AMD EPYC)."]}}